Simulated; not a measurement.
{"series": "Os in conducting carbides, on a metal's site", "what_changes": "the host", "about": "These values are gathered from the members' own records, and the series may have further members that aren't given here. A pair of members is compared in the methods that have both. The methods disagree on it if two put it in opposite orders, each by more than any stated margin, and it's otherwise too close to tell if one is within that margin. Signs are counted likewise. A percentage is null where the mean size is within the margin. Agreement between methods doesn't show that they're right.", "quantities": [{"quantity": "the solution energy from the guest's element, with the replaced atom going to its own pure element, in eV", "methods_and_checks": [{"for": ["TiC (Ti site)", "Ti₃SiC₂ (Ti site)", "V₂AlC (Al site)", "V₂AlC (V site)", "ZrC (Zr site)", "NbC (Nb site)", "Mo₂C (Mo site)", "hexagonal MoC (Mo site)", "HfC (Hf site)", "TaC (Ta site)", "Ta₂AlC (Al site)", "Ta₂AlC (Ta site)", "Ta₂C (Ta site)", "WC (W site)", "W₂C (W site)"], "about": "Calculated in the DFT code at 0 K, at r²SCAN's structures, which began from a learned potential's search. The other methods are single points. These solution energies haven't been checked against measurements."}, {"for": ["VC (V site)"], "about": "The other methods are single points. These solution energies haven't been checked against measurements."}], "members": [{"member": "TiC (Ti site)", "r²SCAN": 3.33, "PBEsol": 3.04, "RPBE": 3.04, "optB86b-vdW": 3.15}, {"member": "Ti₃SiC₂ (Ti site)", "r²SCAN": 2.24, "PBEsol": 2.09, "RPBE": 2.08, "optB86b-vdW": 2.17}, {"member": "VC (V site)"}, {"member": "V₂AlC (Al site)", "r²SCAN": 0.79, "PBEsol": 0.85, "RPBE": 0.74, "optB86b-vdW": 0.79}, {"member": "V₂AlC (V site)", "r²SCAN": 1.46, "PBEsol": 1.41, "optB86b-vdW": 1.39}, {"member": "ZrC (Zr site)", "r²SCAN": 4.53, "PBEsol": 4.2, "RPBE": 4.18, "optB86b-vdW": 4.26}, {"member": "NbC (Nb site)", "note": "Its own record lists a doubt.", "r²SCAN": 3.81, "PBEsol": 3.77, "RPBE": 3.67, "optB86b-vdW": 3.75}, {"member": "Mo₂C (Mo site)", "r²SCAN": 1.17, "PBEsol": 1.19, "RPBE": 1.15, "optB86b-vdW": 1.17}, {"member": "hexagonal MoC (Mo site)", "r²SCAN": 0.82, "PBEsol": 0.79, "RPBE": 0.81, "optB86b-vdW": 0.85}, {"member": "HfC (Hf site)", "r²SCAN": 4.53, "PBEsol": 4.25, "RPBE": 4.22, "optB86b-vdW": 4.29}, {"member": "TaC (Ta site)", "r²SCAN": 3.93, "PBEsol": 3.94, "RPBE": 3.82, "optB86b-vdW": 3.89}, {"member": "Ta₂AlC (Al site)", "r²SCAN": 1.21, "PBEsol": 1.25, "RPBE": 1.05, "optB86b-vdW": 1.17}, {"member": "Ta₂AlC (Ta site)", "r²SCAN": 2.15, "PBEsol": 2.07, "RPBE": 2.01, "optB86b-vdW": 2.03}, {"member": "Ta₂C (Ta site)", "r²SCAN": 2.03, "PBEsol": 1.69, "RPBE": 1.78, "optB86b-vdW": 1.74}, {"member": "WC (W site)", "r²SCAN": 1.01, "PBEsol": 1.05, "RPBE": 1.03, "optB86b-vdW": 1.1}, {"member": "W₂C (W site)", "r²SCAN": 1.12, "PBEsol": 1.19, "RPBE": 1.1, "optB86b-vdW": 1.15}]}, {"quantity": "the migration barrier of the guest and a vacancy as a pair, along the easiest direction, in eV", "methods_and_checks": [{"for": ["TiC (Ti site)", "V₂AlC (Al site)", "ZrC (Zr site)", "NbC (Nb site)", "Mo₂C (Mo site)", "hexagonal MoC (Mo site)", "HfC (Hf site)", "TaC (Ta site)", "Ta₂AlC (Al site)", "Ta₂C (Ta site)", "WC (W site)", "W₂C (W site)"], "about": "Calculated in the DFT code at 0 K, at r²SCAN's structures, which began from a learned potential's search. The other methods are single points. In compounds, activation energies were on average 51% off the measured ones, and 9 of 10 were too high. That misses our mark for the values."}, {"for": ["VC (V site)"], "about": "The other methods are single points. In compounds, activation energies were on average 51% off the measured ones, and 9 of 10 were too high. That misses our mark for the values."}], "members": [{"member": "TiC (Ti site)", "note": "Its own record lists a doubt.", "r²SCAN": 6.23, "PBEsol": 6.45, "RPBE": 5.83, "optB86b-vdW": 6.23}, {"member": "VC (V site)"}, {"member": "V₂AlC (Al site)", "r²SCAN": 1.4, "PBEsol": 1.34, "RPBE": 1.24, "optB86b-vdW": 1.26}, {"member": "ZrC (Zr site)", "note": "Its own record lists a doubt.", "r²SCAN": 5.12, "PBEsol": 5.78, "RPBE": 5.03, "optB86b-vdW": 5.36}, {"member": "NbC (Nb site)", "note": "Its own record lists a doubt.", "r²SCAN": 4.24, "PBEsol": 4.57, "RPBE": 4.12, "optB86b-vdW": 4.43}, {"member": "Mo₂C (Mo site)", "r²SCAN": 2.82, "PBEsol": 2.83, "RPBE": 2.74, "optB86b-vdW": 2.75}, {"member": "hexagonal MoC (Mo site)", "r²SCAN": 3.39, "PBEsol": 3.55, "RPBE": 3.3, "optB86b-vdW": 3.45}, {"member": "HfC (Hf site)", "note": "Its own record lists a doubt.", "r²SCAN": 5.12, "PBEsol": 6.07, "RPBE": 5.18, "optB86b-vdW": 5.19}, {"member": "TaC (Ta site)", "r²SCAN": 4.69, "PBEsol": 4.94, "RPBE": 4.51, "optB86b-vdW": 4.79}, {"member": "Ta₂AlC (Al site)", "note": "Its own record lists a doubt.", "r²SCAN": 1.24, "PBEsol": 1.1, "RPBE": 1.07, "optB86b-vdW": 1.08}, {"member": "Ta₂C (Ta site)", "r²SCAN": 3.42, "PBEsol": 3.22, "RPBE": 3.08, "optB86b-vdW": 3.15}, {"member": "WC (W site)", "r²SCAN": 4.34, "PBEsol": 4.36, "RPBE": 4.15, "optB86b-vdW": 4.25}, {"member": "W₂C (W site)", "r²SCAN": 2.93, "PBEsol": 2.91, "RPBE": 2.88, "optB86b-vdW": 2.81}]}, {"quantity": "the activation energy at a fixed concentration of vacancies, in eV", "methods_and_checks": [{"for": ["TiC (Ti site)", "V₂AlC (Al site)", "ZrC (Zr site)", "NbC (Nb site)", "Mo₂C (Mo site)", "hexagonal MoC (Mo site)", "HfC (Hf site)", "TaC (Ta site)", "Ta₂AlC (Al site)", "Ta₂C (Ta site)", "WC (W site)", "W₂C (W site)"], "about": "Calculated in the DFT code at 0 K, at r²SCAN's structures, which began from a learned potential's search. The other methods are single points. In compounds, activation energies were on average 51% off the measured ones, and 9 of 10 were too high. That misses our mark for the values."}, {"for": ["VC (V site)"], "about": "The other methods are single points. In compounds, activation energies were on average 51% off the measured ones, and 9 of 10 were too high. That misses our mark for the values."}], "members": [{"member": "TiC (Ti site)", "note": "Its own record lists a doubt.", "r²SCAN": 5.68, "PBEsol": 5.86, "RPBE": 5.24, "optB86b-vdW": 5.63}, {"member": "VC (V site)"}, {"member": "V₂AlC (Al site)", "r²SCAN": 1.38, "RPBE": 1.27, "optB86b-vdW": 1.28}, {"member": "ZrC (Zr site)", "note": "Its own record lists a doubt.", "r²SCAN": 3.48, "RPBE": 3.38, "optB86b-vdW": 3.59}, {"member": "NbC (Nb site)", "note": "Its own record lists a doubt.", "r²SCAN": 3.93, "PBEsol": 4.29, "RPBE": 3.82, "optB86b-vdW": 4.14}, {"member": "Mo₂C (Mo site)", "r²SCAN": 2.45, "PBEsol": 2.49, "RPBE": 2.4, "optB86b-vdW": 2.41}, {"member": "hexagonal MoC (Mo site)", "r²SCAN": 3.09, "PBEsol": 3.27, "RPBE": 3.01, "optB86b-vdW": 3.16}, {"member": "HfC (Hf site)", "note": "Its own record lists a doubt.", "r²SCAN": 3.94, "RPBE": 3.75, "optB86b-vdW": 3.82}, {"member": "TaC (Ta site)", "r²SCAN": 4.37, "PBEsol": 4.66, "RPBE": 4.21, "optB86b-vdW": 4.5}, {"member": "Ta₂AlC (Al site)", "note": "Its own record lists a doubt.", "r²SCAN": 1.12, "PBEsol": 1.08, "RPBE": 1.05, "optB86b-vdW": 1.03}, {"member": "Ta₂C (Ta site)", "r²SCAN": 2.94, "PBEsol": 2.87, "RPBE": 2.71, "optB86b-vdW": 2.77}, {"member": "WC (W site)", "r²SCAN": 3.98, "PBEsol": 3.98, "RPBE": 3.79, "optB86b-vdW": 3.87}, {"member": "W₂C (W site)", "r²SCAN": 2.48, "PBEsol": 2.52, "RPBE": 2.5, "optB86b-vdW": 2.43}]}, {"quantity": "the binding energy of the lowest pair of the guest and a vacancy, positive where they attract, in eV", "methods_and_checks": [{"for": ["TiC (Ti site)", "V₂AlC (Al site)", "ZrC (Zr site)", "NbC (Nb site)", "Mo₂C (Mo site)", "hexagonal MoC (Mo site)", "HfC (Hf site)", "TaC (Ta site)", "Ta₂AlC (Al site)", "Ta₂C (Ta site)", "WC (W site)", "W₂C (W site)"], "about": "Calculated in the DFT code at 0 K, at r²SCAN's structures, which began from a learned potential's search. The other methods are single points. In compounds, activation energies were on average 51% off the measured ones, and 9 of 10 were too high. That misses our mark for the values."}, {"for": ["VC (V site)"], "about": "The other methods are single points. In compounds, activation energies were on average 51% off the measured ones, and 9 of 10 were too high. That misses our mark for the values."}], "members": [{"member": "TiC (Ti site)", "note": "Its own record lists a doubt.", "r²SCAN": 0.55, "PBEsol": 0.59, "RPBE": 0.59, "optB86b-vdW": 0.61}, {"member": "VC (V site)"}, {"member": "V₂AlC (Al site)", "r²SCAN": 0.03, "PBEsol": -0.03, "RPBE": -0.03}, {"member": "ZrC (Zr site)", "note": "Its own record lists a doubt.", "r²SCAN": 1.64, "RPBE": 1.66}, {"member": "NbC (Nb site)", "note": "Its own record lists a doubt.", "r²SCAN": 0.31, "PBEsol": 0.28, "RPBE": 0.3, "optB86b-vdW": 0.29}, {"member": "Mo₂C (Mo site)", "r²SCAN": 0.37, "PBEsol": 0.34, "RPBE": 0.34, "optB86b-vdW": 0.33}, {"member": "hexagonal MoC (Mo site)", "r²SCAN": 0.3, "PBEsol": 0.28, "RPBE": 0.29, "optB86b-vdW": 0.29}, {"member": "HfC (Hf site)", "note": "Its own record lists a doubt.", "r²SCAN": 1.18}, {"member": "TaC (Ta site)", "r²SCAN": 0.32, "PBEsol": 0.29, "RPBE": 0.3, "optB86b-vdW": 0.29}, {"member": "Ta₂AlC (Al site)", "note": "Its own record lists a doubt.", "r²SCAN": 0.12, "optB86b-vdW": 0.05}, {"member": "Ta₂C (Ta site)", "r²SCAN": 0.48, "PBEsol": 0.34, "RPBE": 0.37, "optB86b-vdW": 0.38}, {"member": "WC (W site)", "r²SCAN": 0.37, "PBEsol": 0.38, "RPBE": 0.36, "optB86b-vdW": 0.39}, {"member": "W₂C (W site)", "r²SCAN": 0.44, "PBEsol": 0.39, "RPBE": 0.39, "optB86b-vdW": 0.38}]}]}